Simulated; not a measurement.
{"formula": "ZnPdGaO4", "space_group": "C2/m", "property": "infrared spectrum", "method": {"name": "PBEsol+U (U = 3.5 eV on Pd), from the harmonic vibrations at Γ and the Born charges", "program": "dft", "known_error": "In our tests of r²SCAN on 200 measured infrared and Raman lines of 41 crystals, half of the frequencies were within 1.6% and nine in ten within 7%, soft ones worst, but no intensity was compared with a measurement; none of those tests was on a magnet or was in PBEsol+U."}, "notes": ["By symmetry, the optical modes are 9Ag + 6Bg, seen in Raman spectra alone; and 10Au + 14Bu, seen in infrared spectra alone.", "Only a few kinds of bond are examined in naming a mode's motion, so it may also stretch others.", "The lines are at their harmonic, transverse frequencies. Stability away from Γ wasn't calculated. Intensities are areas, averaged over directions and for a mole of the formula as it's written. A relative one has the largest as 100, and is null where symmetry forbids the line. Brackets give the direction of the field that is absorbed. Only the main shares of the kinetic energy are given.", "HSE06, or a U, can also open a gap in a crystal that is really a metal, and an insulator's response then doesn't apply to it.", "The remaining notes are on the crystal's structure and ground state.", "Without a U, r²SCAN can turn an insulating oxide or halide with moments into a metal.", "r²SCAN can give a metal moments that are too large, or that the real one lacks, and can choose the wrong order."], "caution": "Some of these results are doubtful; see the notes after them.", "structure": {"cell": {"a": 10.256, "b": 6.074, "c": 6.03, "beta": 125.04}, "sites": [["Zn", "4i", 0.3789, 0, 0.6223], ["Pd", "4e", 0.25, 0.25, 0], ["Ga", "2a", 0, 0, 0], ["Ga", "2c", 0, 0, 0.5], ["O", "4i", 0.2276, 0, 0.7138], ["O", "4i", 0.236, 0, 0.2144], ["O", "8j", 0.0091, 0.2236, 0.7611]], "relaxed_in": "r²SCAN", "starting_structure": "a calculated one from the Alexandria database"}, "values": {"infrared_active_lines": 24, "strongest_line_cm-1": null}, "ground_state": {"method": "r²SCAN", "program": "dft", "energy_above_hull_meV_per_atom": 84, "magnetic_order": "antiferromagnetic"}, "notes_on_the_results": {"notes": ["In r²SCAN the gap is under 0.3 eV, so the crystal was relaxed again in PBEsol+U, with a U of 3.5 eV on Pd. These results are for that crystal, and the structure that is given is the one from which it began. The new cell is 0.3% smaller, and its gap on the k-mesh is 0.06 eV. In PBEsol+U the gap is only 0.06 eV, under our limit of 0.1 eV, below which the response to a field may not be converged. So the spectrum's numbers are only as calculated, and none but the number of lines counts as a value.", "The second strongest line, at 425 cm⁻¹, is 82% as strong as the strongest, so a small error could make them change places.", "The Born charges, as means over directions and each element's atoms, are 2.41 for Zn, 2.08 for Pd, 3.18 for Ga and −1.92 for O. A line's dipole needn't follow from the mean Born charges, since their principal values run from 1.44 to 3.05 for Pd, from 1.94 to 4.71 for Ga and from −2.44 to −1.28 for O.", "The highest longitudinal wave lies at 646 cm⁻¹.", "The crystal has no gap in r²SCAN, and a separate run found one of 1.22 eV in HSE06.", "The remaining notes are on the crystal's structure and ground state.", "The crystal's relaxation began in space group Imma with 14 atoms in the primitive cell, and didn't keep that symmetry."]}, "run_times": {"this_property": ["PBEsol+U single point, 6 runs (28 atoms, 32 k-points, spin-polarised): 28 to 47 s each on 4 vCPUs (Intel Xeon), summing to 3.8 min.", "PBEsol+U single point (28 atoms, 288 k-points, spin-polarised): 17 s on 16 vCPUs (AMD EPYC).", "PBEsol+U search for the lowest filling of the orbitals (28 atoms, 15 k-points, spin-polarised, light settings): 48 s on 4 vCPUs (Intel Xeon).", "PBEsol+U relaxation (28 atoms, 120 k-points, spin-polarised, 8 steps): 21 s on 16 vCPUs (AMD EPYC).", "PBEsol+U single point with band energies, 3 runs (28 atoms, 288 k-points, spin-polarised): from 38 s (bands at 232 k-points) to 52 s (bands at 30 k-points) on 16 vCPUs, summing to 2.2 min.", "PBEsol+U DFPT Γ-point phonons, permittivity and Born charges with their ground state (28 atoms, 120 k-points, further k-points of its own for the field's response, spin-polarised): 3.4 min on 16 vCPUs (AMD EPYC).", "Together these used 2.0 vCPU-hours."]}}